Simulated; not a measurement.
{"formula": "K2CdO2", "space_group": "Pbcn", "property": "point defect", "of": {"defect": "K vacancy"}, "method": {"name": "r²SCAN supercell at one k-point, searched from several starting structures in PBEsol, corrected for its size, and set against HSE06's band edges", "program": "VASP 6.6.1, with our DFT code for the band edges and the permittivity, and pydefect 0.10.1 for the correction", "known_error": "This sort of defect wasn't checked systematically, but donors' levels deeper than 0.1 eV were 0.4 eV from measured ones on average, and anion vacancies' 0.6 eV, and localised holes were up to 0.8 eV too deep; formation energies were 0.5 eV off for Schottky and Frenkel pairs, nearly all in halides, and a like calculation of neutral oxygen vacancies was 0.8 eV off."}, "notes": ["Charges from +1 to −1 were calculated, in a supercell of 80 atoms whose images lie 12.3 Å apart. There, at one mean-value k-point, away from Γ, VASP relaxed five defect structures with PBEsol, and then, with r²SCAN, the best at each charge that the defect held. A relaxation stops, often at its first step in the second functional, once it is predicted to gain under 4 meV more in the first or 8 meV in the second, and that gain is counted. One that runs out of steps may have up to 50 meV left. The size correction (after Kumagai and Oba) uses a static permittivity of 8.4 to 11.5 by axis.", "The remaining notes are on the crystal's structure and ground state.", "The gap of an oxide of Zn, Cd, In or tetravalent Sn in r²SCAN is often half the real one."], "caution": "Some of these results are doubtful; see the notes after them.", "structure": {"cell": {"a": 9.974, "b": 6.173, "c": 6.196}, "sites": [["K", "8d", 0.1554, 0.102, 0.1087], ["Cd", "4c", 0, 0.5388, 0.25], ["O", "8d", 0.0992, 0.3003, 0.4794]], "relaxed_in": "r²SCAN", "starting_structure": "a measured one from the Crystallography Open Database"}, "values": {"host_band_gap_eV": 2.73, "stable_charges": [0, -1], "further_charges_may_be_stable": true, "transition_levels": [{"charges": "0/-1", "above_valence_band_eV": 1.04, "below_conduction_band_eV": 1.69, "kind": "hole localised at the defect"}], "formation_energy_with_fermi_level_at_valence_band_top_eV": {"0": 1.3, "-1": 2.34}, "formation_energy_with_fermi_level_in_mid_gap_eV": 0.98, "growth_for_these_energies": {"favours_the_defect": "most", "chemical_potentials_from_elements_at_0_K_eV": {"K": -1.44}, "in_equilibrium_with": ["O₂ gas at 1000 K and 1 bar", "solid K₂Cd₂O₃ from the Materials Project"]}, "opposite_growth": {"chemical_potentials_from_elements_at_0_K_eV": {"K": -0.48}, "in_equilibrium_with": ["solid K₆CdO₄ from the Materials Project", "solid KCd₁₃ from the Materials Project"], "adds_to_formation_energy_eV": 0.96}, "unpaired_electrons": {"0": 1, "-1": 0}, "capture_of_a_carrier": {"charge_before": 0, "captures": "electron", "zero_phonon_line_eV": 1.69, "relaxation_energy_eV": 0.66, "mean_phonon_energy_meV": 46, "huang_rhys_factor": 14.3, "classical_barrier_to_nonradiative_capture_eV": 0.41, "emission_peak_if_radiative_eV": 1.03, "emission_width_at_300_K_eV": 0.48}}, "ground_state": {"method": "r²SCAN", "program": "our DFT code", "energy_above_hull_meV_per_atom": 0, "magnetic_order": "none"}, "notes_on_the_results": {"notes": ["Aligned by the mean electrostatic potential, HSE06's valence-band top lies 0.67 eV below r²SCAN's, and its conduction-band bottom 0.25 eV above r²SCAN's, whose gap is 1.81 eV with the supercell's settings. Unless it is said below, a deep level stays put while those edges move, so its depth changes by that edge's shift.", "At the level (0/−1) the hole is localised on a pair of O that were 3.12 Å apart. Its energy is taken from the orbital that it empties, in the distorted cell with that orbital filled, since r²SCAN would spread it out, and moves with the valence-band top from r²SCAN to HSE06. It isn't known whether the defect can turn positive, since no starting structure put a second hole into the first one's distortion.", "At a charge of −1, its 4 nearest O (at first 2.65 to 2.87 Å away) move about 0.15 Å outwards. At a charge of 0 the defect has the localised hole. It is shared by two O, which close from 3.12 to 2.86 Å and hold 39% and 37% of its orbital. Farther out, one K at 7.48 Å moves most, by 0.26 Å inwards.", "At a charge of 0 the defect can capture an electron from the conduction-band bottom, which frees 1.69 eV. The atoms then move, by 4.1 amu^½ Å in mass-weighted distance, and give 0.66 eV to phonons, so the emission peaks at 1.03 eV. Of that relaxation, 0.32 eV is the correction for the cell's size, mostly for the ions' polarisation beyond it. The motion and its forces are only those within the cell. By the forces that set off that motion, the phonons' mean energy is 46 meV, and so the Huang–Rhys factor is 14. That makes the band 0.41 eV wide at half its height in the cold, and 0.48 eV at 300 K. The two states' parabolas cross 0.41 eV up, which is the classical barrier to capture without light. Any error in HSE06's gap passes into these energies. Stiff modes rule the phonons' mean energy, so the Huang–Rhys factor is a lower bound. In our tests in GaN, this method's emission peaks were 0.15 to 0.9 eV too low.", "By this method a hole also traps itself in the perfect crystal, by 0.46 eV, so no more than the rest of its depth binds it to the defect.", "O₂ is taken as no richer than at 1000 K and 1 bar, and all else is at 0 K. With the Fermi level less than 0.39 eV below the conduction-band bottom its energy is below zero, so it would form until it had pushed the Fermi level back.", "HSE06 often makes so wide a gap too narrow, by a few tenths of an eV or, in the widest, by over 2 eV, so levels may lie further from one edge or both than is given, and one just inside the true gap may be missed. The edges' error also passes into the formation energies of charged states, and of those with a shallow or localised carrier.", "The remaining notes are on the crystal's structure and ground state.", "Learned potentials relaxed some other structures of this formula and put them higher, and DFT didn't calculate them, so one may still be lower."]}, "run_times": {"this_property": ["Our DFT code, r²SCAN single point (20 atoms, 24 k-points): 21 s on 4 vCPUs (Intel Xeon).", "Our DFT code, HSE06 single point (20 atoms, 24 k-points): 69 s on 16 vCPUs (AMD EPYC).", "Our DFT code, r²SCAN single point with band energies (20 atoms, 75 k-points, bands at 4 k-points): 37 s on 4 vCPUs (Intel Xeon).", "Our DFT code, r²SCAN DFPT Γ-point phonons, permittivity and Born charges with their ground state (20 atoms, 36 k-points, further k-points of its own for the field's response): 97 s on 16 vCPUs (AMD EPYC).", "pydefect, finite-size charge corrections, 11 runs: 2 s each on 4 vCPUs (AMD EPYC), summing to 22 s.", "Its runs, timed or not, include those on the perfect crystal, and any on an element, but not those behind its hull of competing phases."]}}